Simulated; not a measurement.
{"formula": "Zn8TeSe7", "space_group": "F-43m", "property": "point defect", "of": {"defect": "Er on Zn's site", "site": ["Zn", "16e", 0.6247, 0.6247, 0.6247]}, "method": {"name": "HSE06 supercell at one k-point, with the atoms relaxed from where r²SCAN left them after a search in PBEsol, and corrected for its size, with r²SCAN's changes of energy in a larger supercell of 128 atoms, with the 4f electrons of Er held in the core, as many as Er³⁺ has", "program": "VASP 6.6.1, with our DFT code for the band gap and the permittivities, and pydefect 0.10.1 for the correction", "known_error": "This sort of defect wasn't checked systematically, but donors' levels deeper than 0.1 eV were 0.3 eV from measured ones on average, and anion vacancies' 0.5 eV; any level at which the 4f shell of Er gains or loses an electron is missing, and so is any charge that needs one; those tests had no larger supercell and no relaxation in the hybrid."}, "notes": ["The 4f electrons of Er are held in the core, so any band edge, level or trapping that they would bring is left out.", "A DX centre isn't ruled out, since the search has missed that deep state of charge −1 in other such donors. Only the nearest neighbours are listed, so longer bonds may be left out. An element's sites are numbered in the order in which the structure lists them.", "A shallow level's depth isn't the hybrid's own, since the model takes its mass and permittivity from the study in r²SCAN.", "The remaining notes are on the crystal's structure and ground state.", "The gap in r²SCAN is typically 20 to 30% too narrow, by our tests.", "With spin–orbit coupling a gap in r²SCAN is usually too narrow, so it needn't be nearer the real one than the gap without."], "caution": "Some of these results are doubtful; see the notes after them.", "values": {"host_band_gap_eV": 2.07, "stable_charges": [1, 0], "transition_levels": [{"charges": "+1/0", "above_valence_band_eV": 2.05, "below_conduction_band_eV": 0.02, "kind": "shallow donor"}]}, "structure": {"cell": {"a": 11.449}, "sites": [["Zn", "16e", 0.1299, 0.1299, 0.1299], ["Zn", "16e", 0.6247, 0.6247, 0.6247], ["Te", "4a", 0, 0, 0], ["Se", "4b", 0.5, 0.5, 0.5], ["Se", "24g", 0.5005, 0.25, 0.25]], "relaxed_in": "r²SCAN", "starting_structure": "an ordered model of a disordered alloy, made by putting other elements into a structure from the Materials Project or the Crystallography Open Database and relaxing it with the learned potential PET-OMat"}, "ground_state": {"method": "r²SCAN", "program": "our DFT code", "energy_above_hull_meV_per_atom": 13, "magnetic_order": "none"}, "notes_on_the_results": {"notes": ["Charges from +1 to −1 were calculated, in a supercell of 64 atoms whose images lie 11.4 Å apart. There, at one mean-value k-point, away from Γ, VASP relaxed 16 defect structures with PBEsol, and then, with r²SCAN, the best at each charge that the defect held. A relaxation stops, often at its first step in the second functional, once it is predicted to gain under 4 meV more in the first or 8 meV in the second, and that gain is counted. One that runs out of steps may have up to 50 meV left. The size correction (after Kumagai and Oba) uses a static permittivity of 9.7. Each of two sites of Zn had its own search through the charges. The numbers here are for the site Zn2, on which the defect costs least in r²SCAN, to within 0.05 eV, at a charge of +1.", "VASP then relaxed the perfect cell and two of the defect's structures in HSE06, on the same lattice. The perfect cell's atoms moved by up to 0.02 Å, which gained 0.01 eV, and the defect's structures were given the same moves beforehand. The valence-band top is the perfect cell's highest level, moved by r²SCAN's step from its k-point to the true top. The gap of 2.07 eV is HSE06's by our DFT code on r²SCAN's structure, less the 0.05 eV by which relaxing narrowed it at the cell's k-point. These values leave out spin–orbit coupling, which narrows the ground state's gap by 0.16 eV.", "With r²SCAN, VASP also relaxed the states that are stable or nearly so in a larger supercell, of 128 atoms whose images lie 16.2 Å apart, and corrected them likewise. That changed their energies by −0.02 eV at +1. HSE06 wasn't run in that cell, and its energies at those charges are given the same changes.", "As the Fermi level rises through the gap, the defect's charge goes from +1 to 0. (+1/0) is shallow: no deeper state of its electron was found, and a hydrogen-like model with a calculated band mass of 0.14 free-electron masses binds it by roughly 0.02 eV. No negative state was found to be stable in the gap.", "Counting from the valence-band top, the study from r²SCAN's energies, in HSE06's gap of 2.12 eV on r²SCAN's structure, has (+1/0) shallow, about 0.02 eV from the conduction-band bottom by a hydrogen-like model.", "At a charge of +1, it has 4 Se at 2.68 Å, where Zn had 4 Se at 2.47 Å.", "In HSE06 some of the charge is in a band at a charge of 0, so that state is left out.", "The defect's own relaxation in HSE06 gained 0.02 eV at +1.", "The levels on the other site are only for information, and are from r²SCAN's energies in the first supercell, counted from HSE06's valence-band top. On Zn1 it costs 0.34 eV more in mid-gap, and has (+1/0) shallow, about 0.02 eV from the conduction-band bottom by a hydrogen-like model.", "These further numbers aren't settled. A state at a charge of 0 isn't counted, since some of the charge is in a band. If it is counted, then by HSE06's own states, at +1 and 0, (+1/0) lies 0.66 eV inside the conduction band. The energy of so spread an electron depends on the cell. At its one k-point, the perfect crystal's lowest empty level lies 0.86 eV above the conduction-band bottom, and the electron gains up to 0.09 eV by exchange with itself."]}, "run_times": {"this_property": ["Our DFT code, r²SCAN single point (16 atoms, 3×3×3 k-mesh): 9 s on 4 vCPUs (Intel Xeon 6975P-C).", "Our DFT code, HSE06 single point with band energies (16 atoms, 3×3×3 k-mesh, bands at 1 k-point): 46 s on 16 vCPUs (AMD EPYC).", "Our DFT code, r²SCAN single point with band energies (16 atoms, 4×4×4 k-mesh, bands at 4 k-points): 11 s on 4 vCPUs (AMD EPYC).", "Our DFT code, r²SCAN DFPT Γ-point phonons, permittivity and Born charges with their ground state (16 atoms, 4×4×4 k-mesh, 4×4×4 k-mesh for the density and further k-points of its own for the field's response): 81 s on 16 vCPUs (AMD EPYC).", "pydefect, finite-size charge corrections, 16 runs: 2 to 3 s each on 4 vCPUs (AMD EPYC), summing to 35 s.", "Its runs, timed or not, include those on the perfect crystal, and the semilocal search for the defect's structures."]}}